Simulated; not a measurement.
{"material": "amorphous As₂₉Si₂₂Ge₁₉Se₃₀", "nominal_atomic_percent": {"As": 29.0, "Ge": 19.0, "Se": 30.0, "Si": 22.0}, "how_its_cells_were_made": "A learned potential (a NEP) cooled 6 melts of about 99 atoms (starting temperature 1200 K) at 0.7 K/ps, under 0.3 GPa, and another, PET-MAD, annealed them. VASP, in r²SCAN+rVV10 without spin, then relaxed each glass's atoms and volume at 0 K. The melts were cooled under a load, which was chosen to bring six trial glasses near their measured densities. So fast a quench leaves more disorder than a real glass has, and the composition may really crystallise or unmix.", "cell": "Number 1 of 6. One cell's values scatter about the glass's.", "atoms_in_the_cell": {"As": 28, "Ge": 18, "Se": 29, "Si": 21}, "structure": {"method": "A learned potential's quench, last relaxed in r²SCAN+rVV10 by our DFT code.", "cubic_cell_side_angstrom": 13.52, "positions_angstrom": {"As": [[2.22, 10.47, 0.11], [6.42, 1.66, 13.21], [0.04, 10.97, 3.05], [11.67, 4.71, 4.12], [11.12, 0.47, 2.19], [8.14, 7.31, 7.31], [7.77, 4.69, 4.69], [4.63, 10.81, 0.8], [9.02, 4.59, 12.96], [5.61, 11.46, 5.46], [3.48, 11.36, 4.27], [11.38, 8.82, 5.46], [4.35, 4.44, 10.67], [7.1, 13.22, 11.92], [8.92, 8.07, 11.3], [11.91, 7.1, 12.03], [10.31, 0.84, 13.41], [10.05, 10.81, 12.54], [9.92, 5.24, 5.77], [4.65, 4.64, 13.1], [3.75, 6.64, 9.74], [7.3, 5.71, 0.8], [5.17, 9.98, 10.85], [8.63, 10.94, 6.34], [13.35, 8.98, 13.17], [9.71, 12.37, 3.48], [7.5, 8.31, 3.63], [1.51, 9.54, 11.39]], "Ge": [[6.23, 6.28, 6.02], [7.34, 9.52, 7.88], [3.68, 5.47, 5.08], [11.26, 10.38, 3.54], [9.76, 4.07, 9.25], [6.44, 0.67, 2.04], [6.51, 4.74, 9.62], [7.72, 11.83, 2.03], [7.56, 9.9, 10.26], [7.64, 7.96, 13.41], [8.59, 9.46, 1.67], [10.67, 6.28, 2.51], [0.72, 8.3, 4.63], [5.39, 8.81, 13.02], [8.51, 6.26, 9.58], [2.3, 5.39, 7.85], [2.45, 7.32, 11.65], [0.0, 5.91, 5.31]], "Se": [[13.43, 12.41, 11.28], [9.91, 13.28, 9.21], [1.58, 4.17, 4.99], [4.57, 1.43, 5.68], [8.0, 2.65, 10.22], [4.02, 1.07, 2.18], [0.91, 6.21, 1.86], [12.43, 3.58, 0.4], [1.65, 3.18, 8.88], [6.01, 13.32, 8.88], [2.52, 3.3, 13.3], [11.14, 9.89, 9.17], [13.07, 5.99, 7.82], [1.04, 0.79, 4.56], [11.77, 3.55, 10.37], [11.99, 12.59, 6.51], [5.65, 4.32, 7.49], [11.01, 8.63, 1.83], [4.52, 4.8, 2.8], [2.76, 12.42, 7.96], [8.39, 1.68, 6.5], [0.48, 5.81, 11.6], [3.54, 13.5, 11.66], [12.16, 2.41, 6.84], [3.22, 7.83, 4.02], [0.97, 0.44, 0.89], [5.16, 9.6, 6.93], [8.15, 2.45, 2.65], [1.47, 9.07, 6.89]], "Si": [[0.84, 4.73, 0.14], [7.99, 0.91, 8.61], [13.06, 3.76, 8.46], [3.91, 6.93, 13.46], [3.2, 6.5, 2.13], [12.78, 12.51, 1.41], [2.03, 11.17, 6.17], [0.26, 12.22, 5.09], [4.73, 13.08, 6.95], [12.35, 11.21, 12.93], [9.59, 11.26, 10.27], [8.76, 12.57, 13.49], [8.99, 8.74, 5.48], [5.14, 11.92, 12.27], [8.58, 2.41, 0.43], [3.28, 0.24, 4.18], [1.72, 12.62, 12.72], [8.3, 6.2, 2.95], [10.89, 10.6, 6.99], [10.04, 3.23, 7.01], [11.11, 5.47, 0.26]]}}, "density": {"method": "The volume that VASP's r²SCAN+rVV10 gave after the learned potential's quench.", "known_error": "It was about 4% under the measured density in 32 chalcogenide glasses and films.", "g_per_cm3": 4.22}, "thermal_conductivity": {"method": "Calculated by the harmonic theory of Allen and Feldman, in r²SCAN+rVV10 without spin, by our plane-wave PAW DFT code. That relaxed the cell's atoms again at its volume, to 0.003 eV/Å, and found its force constants by perturbation theory, at 300 eV and Γ. They were interpolated to 4×4×4 wavevectors, with the long-ranged forces of the Born charges. A mode's diffusivity sums its couplings to the others by the heat flux, and we gave that sum's delta function a Gaussian's standard deviation of 0.55 meV, which is four spacings of the lower half of the modes. The modes have Bose–Einstein statistics, and the structure is frozen at every temperature. Anharmonicity, the long free paths of sound waves, any electrons' heat and a film's interfaces are left out.", "known_error": "It usually reads low, and it failed its check on changes. For about 35 chalcogenide glasses and films at room temperature, it gave a median of about 0.75 of the measured value, and 0.6 to 1.15 for eight in ten. Most bulk selenides read about 0.7, as did Ge₂Sb₂Te₅, the best-measured film, while one laboratory's films and two Te-rich glasses mostly read high. It followed the changes among bulk Ge–Ga–Se glasses, but among like tellurides it did worse than assuming none. Other temperatures are unchecked, and many such glasses soften or crystallise below 600 K.", "cautions": ["Some of these results are doubtful; see the notes after them."], "at_300_k_w_per_m_k": 0.195, "along_x_y_and_z_at_300_k_w_per_m_k": [0.231, 0.166, 0.187], "by_temperature_w_per_m_k": {"100 K": 0.168, "150 K": 0.182, "200 K": 0.189, "250 K": 0.193, "300 K": 0.195, "400 K": 0.197, "500 K": 0.198, "600 K": 0.199}, "notes_on_the_results": {"cautions": ["In this cell, some interpolated modes away from Γ are imaginary, and are left out."]}}, "dielectric_response": {"method": "Perturbation theory in r²SCAN+rVV10 by our DFT code, on one shifted k-point, with the ions' part from the harmonic modes at Γ. One soft mode can dominate that part in a cell.", "known_error": "These weren't checked against measurements, and defect levels in a quenched cell's gap can inflate them. In 99 chalcogenide cells the electronic constant was a median 6% above that of a method in VASP, and the static one 9%. In this cell, the program warned that the k-points may be too few for this response.", "electronic_dielectric_constant": 11.0, "static_dielectric_constant": 17.1, "mean_born_charges_e": {"As": -0.49, "Ge": 1.32, "Se": -1.67, "Si": 1.83}}, "run_times": ["r²SCAN+rVV10 relaxation, perturbation theory with a field and Allen–Feldman sums in our DFT code (96 atoms): 768 s on 16 vCPUs (AMD EPYC)."]}